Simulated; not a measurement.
{"material": "amorphous Si₃N₄", "defect": "Ag in place of Si", "method": "These results are calculated by density functional theory, in the hybrid HSE06 unless a key names another functional. The film is modelled by 6 periodic cells, with no surface, which were chosen from 32 for a low energy, a wide gap and few dangling bonds. First learned NEP potentials quenched them from the melt at about 20 K/ps and a chosen density, with springs against gas molecules, and the learned PET-MAD-S 1.6 annealed those. r²SCAN then aged each by keeping whichever of over 100 local disturbances lowered it, and r²SCAN+rVV10 relaxed it to zero stress. Plain r²SCAN then relaxed its atoms once more. Each site is a random Si atom of a cell. The film only relaxes about the defect, and isn't melted or annealed with it, so an impurity that was there during growth may be bonded otherwise. Our plane-wave PAW DFT code relaxed each charge at fixed volume and spin, first in r²SCAN (500 eV) from distorted starts and from the neighbouring charges' structures, and then in HSE06 (450 eV) from the best of those, at Γ. Spin–orbit coupling and zero-point motion are left out. Charged cells have Kumagai and Oba's correction, and vertical levels that of Gake et al., both in our own code, with the film's dielectric constants from perturbation theory in r²SCAN, at Γ in one to three of its cells.", "known_error": "In our tests, mostly on vacancies, H and main-group guests in oxides and nitrides, a site's thermodynamic level in HSE06 moved by 0.05 eV in VASP at the same structures (root mean square), by 0.2 in a cell four times as large, and by 0.2 with 60% more starts, which moved a mean of six sites by 0.1. Most hardly moved, and a few by 1 eV or more. Those starts moved HSE06's vertical levels by 0.4 eV, and formation energies in both HSE06 and r²SCAN by 0.2, apart from two sites in Si₃N₄. Where we compared them, HSE06's gaps of such cells lay from about 1.5 eV under measured ones (SiO₂ and AlN) to about 1 over (Nb₂O₅), so whether a level near an edge is in a real film's gap isn't settled.", "check_against_measurements": "We found no measured level of an identified defect in an amorphous nitride. In HSE06, eleven vertical levels in amorphous oxides were 0.9 eV from measured absorption, photoemission and detrapping energies (root mean square), which misses our bar of 0.6, though an absorption also has the attraction that these leave out. The error in a change was 1.2 eV, against 2.1 for predicting none. HSE06's thermodynamic levels in two silicate glasses failed against redox potentials in melts: under 80% of pairs were in order, and changes were worse than predicting none. A melt compensates each charge and these cells don't, and the errors follow the defect's charge, by about 1 eV for each unit.", "definitions": "A level is the Fermi level at which two relaxed charges are equal in energy, whatever barrier lies between them. A vertical level keeps the atoms of its first charge, and has no attraction between electron and hole. Each method's edges are its own highest filled and lowest empty levels of the same cell with nothing added. They can be tail states, and they and the film's own traps can lie on the miscoordinated atoms that a fast quench leaves. U is the level at which a charge gains an electron less that at which it loses one. It is given only at sites where every carrier is on or beside the defect, and the spin on the Ag changes in both steps with no bond between anions made or broken, so its mean needn't be the difference of the mean levels. A carrier counts as spread if under about half of it lies in a sphere of 15 atoms' volume. So small a cell can't hold a shallow, hydrogen-like state. A state with no unpaired electron is spin-restricted. Each method has its own state of each charge, which is the lowest that it found, except that one with a spread carrier has to be 0.7 eV lower to count, and one with a carrier trapped elsewhere 0.5 eV. Charges that weren't tried can be lower, as the film itself can trap further carriers. A bond is any contact within 0.45 Å of the covalent radii's sum that no third atom bridges at over 80°. Formation energies have the Fermi level at the method's own valence edge, and exchange atoms with fcc Ag and Si. They leave out what the glass itself gained, where undoing the defect shows a gain. If the Ag held all the change, its formal valence would be the charge plus 4. An atom's spin or share is that in its Voronoi cell.", "charges_tried": ["0", "−1", "−2", "−3"], "site": "3 of 6", "place_angstrom": [5.61, 5.08, 0.93], "bonds_of_the_Si_that_was_there_in_r2scan": "N at 1.71, N at 1.77, N at 1.78, N at 1.80 Å", "the_host_cells_atoms_by_number_of_bonds_in_r2scan": {"N": {"2": 2, "3": 58, "4": 4}, "Si": {"4": 46, "5": 2}}, "structure_before_relaxing_made_from_the_r2scan_host": {"lattice_angstrom": [[10.363, -0.041, -0.136], [-0.044, 10.863, -0.003], [-0.137, -0.004, 10.615]], "positions_angstrom": {"N1": [3.04, 2.51, 8.43], "N2": [-0.09, 9.05, 1.24], "N3": [1.96, 9.87, 6.26], "N4": [-0.07, 11.38, 4.75], "N5": [0.28, 3.41, 8.57], "N6": [6.81, 1.57, 6.49], "N7": [0.49, 6.35, 8.91], "N8": [5.92, 7.85, 3.99], "N9": [4.31, 0.57, 6.84], "N10": [3.05, 3.86, 4.14], "N11": [4.93, 1.54, 4.39], "N12": [10.06, 4.34, 0.41], "N13": [9.51, 6.53, 1.94], "N14": [2.11, 1.58, 4.83], "N15": [7.26, 5.48, 0.38], "N16": [8.99, 7.84, 4.51], "N17": [4.69, 0.67, 9.92], "N18": [4.78, 9.0, 10.05], "N19": [0.64, 0.8, 7.42], "N20": [9.69, 5.72, 6.24], "N21": [2.15, 7.24, 5.91], "N22": [6.83, 2.34, 9.8], "N23": [4.6, 6.34, 0.4], "N24": [0.63, 3.12, 2.92], "N25": [9.13, 1.8, 0.97], "N26": [2.05, 4.66, 6.71], "N27": [8.69, 7.51, 9.84], "N28": [7.23, 5.23, 6.66], "N29": [8.1, 3.93, 2.38], "N30": [4.66, 8.51, 6.81], "N31": [4.69, 3.41, 6.43], "N32": [3.4, 6.92, 8.5], "N33": [0.88, 5.75, 4.14], "N34": [4.54, 5.79, 5.53], "N35": [4.69, 3.61, 0.44], "N36": [1.81, 2.39, 0.62], "N37": [10.05, 8.76, 7.19], "N38": [7.55, 8.2, 1.79], "N39": [2.55, 10.18, 0.77], "N40": [6.65, 3.65, 4.76], "N41": [8.69, -0.62, 2.88], "N42": [6.31, 1.79, 1.8], "N43": [3.6, 1.41, 2.37], "N44": [8.1, 1.71, 3.92], "N45": [7.56, 7.81, 6.54], "N46": [8.73, 0.95, 8.56], "N47": [0.87, 8.62, 3.64], "N48": [9.04, 2.95, 6.47], "N49": [3.75, 7.38, 2.89], "N50": [0.96, 0.48, 2.42], "N51": [7.62, 5.99, 4.08], "N52": [3.59, 9.48, 4.52], "N53": [2.67, 10.45, 8.66], "N54": [5.63, 10.14, 2.57], "N55": [8.56, 5.0, 8.76], "N56": [6.17, 7.05, 8.76], "N57": [2.23, 7.42, 0.35], "N58": [7.39, 10.55, 0.2], "N59": [5.56, 5.2, 2.7], "N60": [2.22, 4.71, 9.71], "N61": [8.18, 10.38, 5.86], "N62": [0.71, 9.08, 9.41], "N63": [2.53, 4.99, 1.76], "N64": [6.62, 9.94, 8.14], "Si65": [9.86, 1.98, 7.73], "Si66": [3.51, 10.14, 10.1], "Si67": [7.54, 6.21, 9.46], "Si68": [3.42, 2.16, 3.93], "Si69": [7.61, 0.29, 7.33], "Si70": [-0.07, 7.1, 3.56], "Si71": [3.61, 1.02, 8.36], "Si72": [1.25, 0.56, 5.87], "Si73": [4.93, 6.43, 3.76], "Si74": [6.28, 8.32, 7.52], "Si75": [5.98, 10.22, 9.72], "Si76": [1.0, 5.84, 5.91], "Si77": [5.22, 0.94, 2.8], "Si78": [3.81, 9.92, 6.21], "Si79": [7.52, 7.58, 3.44], "Si80": [2.05, 8.69, 4.9], "Si81": [8.7, 0.21, 4.36], "Si82": [7.75, 2.52, 5.39], "Si83": [1.98, 3.71, 8.28], "Si84": [2.07, 6.41, 9.5], "Si85": [8.74, 4.54, 7.14], "Si86": [10.15, 4.77, 9.37], "Si87": [2.92, 3.82, 0.46], "Si88": [9.01, 7.86, 0.9], "Si89": [2.27, 0.89, 1.43], "Si90": [0.0, 9.91, 2.71], "Si91": [6.99, 4.6, 3.44], "Si92": [0.8, 1.6, 3.7], "Si93": [5.21, 1.77, 6.05], "Si94": [1.71, 4.5, 3.22], "Si95": [7.26, 9.9, 1.81], "Si96": [1.07, 9.98, 7.97], "Si97": [3.63, 7.11, 6.8], "Si98": [0.2, 2.86, 1.2], "Si99": [5.88, 4.57, 6.0], "Si100": [3.42, 4.32, 5.73], "Si101": [7.94, 2.22, 2.23], "Si102": [5.66, 2.2, 0.15], "Si103": [3.22, 6.58, 1.46], "Si104": [8.75, 5.05, 1.27], "Si105": [8.83, 8.81, 6.04], "Si106": [4.71, 7.31, 9.63], "Si107": [1.38, 8.93, 0.37], "Si108": [10.0, 7.84, 8.69], "Si109": [8.15, 6.4, 5.68], "Si110": [8.03, 1.26, 10.16], "Si111": [4.7, 8.87, 3.36], "Ag112": [5.61, 5.08, 0.93]}}, "gap_in_hse06_ev": 4.19, "gap_in_r2scan_ev": 3.3, "levels": [{"charges": "0/−1", "above_valence_edge_in_hse06_ev": 0.29, "below_conduction_edge_in_hse06_ev": 3.9, "above_valence_edge_in_r2scan_ev": 0.06, "notes_on_hse06": ["Here the spin changes on the atoms beside the Ag, and hardly on the Ag itself."]}, {"charges": "−1/−2", "above_valence_edge_in_hse06_ev": 1.73, "below_conduction_edge_in_hse06_ev": 2.45, "above_valence_edge_in_r2scan_ev": 1.3}, {"charges": "−2/−3", "above_valence_edge_in_hse06_ev": 2.54, "below_conduction_edge_in_hse06_ev": 1.65, "above_valence_edge_in_r2scan_ev": 2.11}], "vertical_levels": [{"from_charge": "0", "to_charge": "−1", "above_valence_edge_in_hse06_ev": 1.12, "below_conduction_edge_in_hse06_ev": 3.06}, {"from_charge": "−1", "to_charge": "−2", "above_valence_edge_in_hse06_ev": 2.5, "below_conduction_edge_in_hse06_ev": 1.68}, {"from_charge": "−2", "to_charge": "−1", "above_valence_edge_in_hse06_ev": 1.04, "below_conduction_edge_in_hse06_ev": 3.15}, {"from_charge": "−2", "to_charge": "−3", "above_valence_edge_in_hse06_ev": 3.5, "below_conduction_edge_in_hse06_ev": 0.69}, {"from_charge": "−3", "to_charge": "−2", "above_valence_edge_in_hse06_ev": 1.76, "below_conduction_edge_in_hse06_ev": 2.42}], "u_by_charge_in_hse06_ev": {"−2": 0.8}, "states_in_hse06": [{"charge": "0", "unpaired_electrons": 1, "carriers": "on or beside the defect", "lowest_of_the_charges_tried_at_fermi_levels": "below 0.29 eV", "formation_energy_in_r2scan_ev": 7.45, "bonds_of_the_added_Ag": "N at 2.00, N at 2.01, N at 2.07, N at 2.31 Å", "atoms_with_most_spin": [{"atom": "N15", "spin": 0.69, "from_the_added_atom_angstrom": 2.0, "bonds": "Si at 1.73, Si at 1.78, Ag at 2.01 Å"}, {"atom": "N55", "spin": 0.16, "from_the_added_atom_angstrom": 3.6, "bonds": "Si at 1.73, Si at 1.73, Si at 1.78 Å"}], "other_minima": [{"uncorrected_energy_over_this_in_hse06_ev": -0.49, "unpaired_electrons": 1, "carriers": "some trapped elsewhere in the film"}, {"uncorrected_energy_over_this_in_hse06_ev": -0.17, "unpaired_electrons": 1, "carriers": "some trapped elsewhere in the film"}, {"uncorrected_energy_over_this_in_hse06_ev": 0.37, "unpaired_electrons": 3, "carriers": "some trapped elsewhere in the film"}, {"uncorrected_energy_over_this_in_hse06_ev": 0.46, "unpaired_electrons": 3, "carriers": "some away from the defect"}], "unpaired_electrons_tried_in_either_method": [1, 3], "starts": {"HSE06": 6, "r²SCAN": 18}, "largest_force_ev_per_angstrom": 0.049, "relaxed_positions_of_atoms_that_moved_over_0.15_angstrom": {"N1": [2.97, 2.46, 8.3], "N15": [7.56, 5.63, 0.23], "N22": [6.7, 2.55, 9.99], "N23": [4.65, 6.17, 0.3], "N27": [8.75, 7.67, 9.78], "N35": [4.37, 3.23, 0.31], "N46": [8.59, 1.07, 8.59], "N59": [5.39, 5.16, 2.9], "N60": [2.07, 4.67, 9.71], "Si67": [7.69, 6.4, 9.32], "Si87": [2.77, 3.74, 0.47], "Si102": [5.49, 1.99, 0.22], "Si103": [3.39, 6.44, 1.46], "Ag112": [5.89, 4.51, 0.16]}}, {"charge": "−1", "unpaired_electrons": 0, "carriers": "on or beside the defect", "lowest_of_the_charges_tried_at_fermi_levels": "above 0.29 eV and below 1.73 eV", "formation_energy_in_r2scan_ev": 7.51, "correction_included_in_hse06_ev": 0.06, "bonds_of_the_added_Ag": "N at 2.02, N at 2.02, N at 2.07, N at 2.35 Å", "other_minima": [{"uncorrected_energy_over_this_in_hse06_ev": 0.82, "unpaired_electrons": 2, "carriers": "some trapped elsewhere in the film"}], "unpaired_electrons_tried_in_either_method": [0, 2], "starts": {"HSE06": 3, "r²SCAN": 22}, "largest_force_ev_per_angstrom": 0.01, "relaxed_positions_of_atoms_that_moved_over_0.15_angstrom": {"N1": [2.96, 2.46, 8.28], "N15": [7.52, 5.75, 0.35], "N22": [6.71, 2.55, 10.0], "N23": [4.65, 6.18, 0.31], "N27": [8.75, 7.64, 9.78], "N35": [4.38, 3.23, 0.33], "N46": [8.6, 1.07, 8.59], "N59": [5.36, 5.15, 2.93], "Si67": [7.66, 6.32, 9.41], "Si87": [2.79, 3.74, 0.47], "Si102": [5.5, 2.0, 0.22], "Si103": [3.38, 6.44, 1.47], "Ag112": [5.91, 4.55, 0.21]}}, {"charge": "−2", "unpaired_electrons": 1, "carriers": "on or beside the defect", "lowest_of_the_charges_tried_at_fermi_levels": "above 1.73 eV and below 2.54 eV", "formation_energy_in_r2scan_ev": 8.82, "correction_included_in_hse06_ev": 0.52, "bonds_of_the_added_Ag": "N at 2.10, N at 2.10, N at 2.12 Å", "atoms_with_most_spin": [{"atom": "Ag112", "spin": 0.39}, {"atom": "N23", "spin": 0.19, "from_the_added_atom_angstrom": 2.1, "bonds": "Si at 1.66, Si at 1.69, Ag at 2.12 Å"}, {"atom": "N35", "spin": 0.13, "from_the_added_atom_angstrom": 2.1, "bonds": "Si at 1.65, Si at 1.66, Ag at 2.10 Å"}], "unpaired_electrons_tried_in_either_method": [1], "starts": {"HSE06": 1, "r²SCAN": 16}, "largest_force_ev_per_angstrom": 0.037, "relaxed_positions_of_atoms_that_moved_over_0.15_angstrom": {"N1": [2.97, 2.46, 8.26], "N15": [7.62, 5.85, 0.4], "N27": [8.75, 7.67, 9.74], "N35": [4.37, 3.21, 0.34], "N59": [5.38, 5.14, 2.94], "Si67": [7.67, 6.33, 9.43], "Si102": [5.54, 2.06, 0.16], "Ag112": [5.89, 4.65, 0.35]}}, {"charge": "−3", "unpaired_electrons": 0, "carriers": "on or beside the defect", "lowest_of_the_charges_tried_at_fermi_levels": "above 2.54 eV", "formation_energy_in_r2scan_ev": 10.93, "correction_included_in_hse06_ev": 1.33, "bonds_of_the_added_Ag": "N at 2.23, N at 2.23, N at 2.25, N at 2.50 Å", "other_minima": [{"uncorrected_energy_over_this_in_hse06_ev": 0.11, "unpaired_electrons": 0}], "unpaired_electrons_tried_in_either_method": [0, 2], "starts": {"HSE06": 2, "r²SCAN": 16}, "largest_force_ev_per_angstrom": 0.051, "relaxed_positions_of_atoms_that_moved_over_0.15_angstrom": {"N1": [2.98, 2.46, 8.25], "N13": [9.66, 6.54, 2.0], "N15": [7.8, 6.01, 0.44], "N23": [4.29, 6.32, 0.21], "N27": [8.75, 7.71, 9.66], "N35": [4.36, 3.2, 0.34], "N57": [2.08, 7.39, 0.45], "N59": [5.4, 5.15, 2.94], "N60": [2.08, 4.65, 9.73], "Si67": [7.71, 6.33, 9.4], "Si84": [2.2, 6.39, 9.6], "Si88": [8.89, 7.66, 0.82], "Si104": [8.9, 5.11, 1.33], "Ag112": [5.9, 4.81, 0.52]}}]}